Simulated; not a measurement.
{"formula": "Co3PdSb8", "space_group": "P2/m", "property": "plasma frequency and Fermi velocity", "method": {"name": "r²SCAN", "program": "The DFT code and BoltzTraP2 26.3.1", "known_error": "In our tests on 28 metals, its plasma frequencies missed the measured ones by 13% in the median and were mostly too high, most of all in the magnets Fe and FeSn, at 1.7 and 2.6 times the measured."}, "notes": ["BoltzTraP2 interpolated the bands from 580 irreducible k-points. The sums over the Fermi surface are at 300 K, without spin–orbit coupling. The plasma frequency is Drude's, unscreened. All electrons are taken to have one mean free path λ, which isn't calculated. Correlations that make electrons heavier are left out.", "The remaining notes are on the crystal's structure and ground state.", "r²SCAN puts the magnetic metals Cr, Fe and Co too low in energy beside many of their compounds, so one that has been made can seem unstable, most of all where that element is among its competing phases."], "values": {"plasma_frequency_eV": 3.41, "rms_fermi_velocity_1e5_m_per_s": 6.04, "resistivity_times_mean_free_path_1e-16_ohm_m2": 26.0, "lowest_plasma_frequency_eV": 2.36, "highest_plasma_frequency_eV": 4.61, "resistivity_times_mean_free_path_along_best_axis_1e-16_ohm_m2": 14.4, "resistivity_times_mean_free_path_along_worst_axis_1e-16_ohm_m2": 53.8}, "structure": {"cell": {"a": 5.487, "b": 3.579, "c": 12.853, "beta": 90.1}, "sites": [["Co", "1a", 0, 0, 0], ["Co", "2n", 0.4989, 0.5, 0.7541], ["Pd", "1c", 0, 0, 0.5], ["Sb", "2m", 0.2084, 0, 0.6906], ["Sb", "2m", 0.2111, 0, 0.1748], ["Sb", "2n", 0.2912, 0.5, 0.9311], ["Sb", "2n", 0.3138, 0.5, 0.4224]], "relaxed_in": "r²SCAN", "starting_structure": "a calculated one, made by putting other elements into a structure from the Materials Project or the Crystallography Open Database and relaxing it with the learned potential PET-OMat"}, "ground_state": {"method": "r²SCAN", "program": "dft", "energy_above_hull_meV_per_atom": 31, "magnetic_order": "none"}, "notes_on_the_results": {"notes": ["The plasma frequency is 4.61 eV along b, 2.83 at 2° from a and 2.36 at 2° from the normal to the ab plane, with a root mean square of 3.41. On their own k-mesh, these sums have 0.26 states per eV and atom at the Fermi level.", "The resistivity times λ is 14.4 × 10⁻¹⁶ Ω m² along b, 36.7 along a and 53.8 along c, with a harmonic mean of 26.0."]}, "run_times": {"this_property": ["r²SCAN single point with band energies, 5 runs (12 atoms, 192 k-points): from 20 s (bands at 88 k-points) to 45 s (bands at 320 k-points) on 16 vCPUs, summing to 2.6 min.", "BoltzTraP2, band interpolation and Boltzmann transport, 3 runs (12 atoms, 10 bands): from 7 s (88 irreducible k-points) to 9 s (580 irreducible k-points) on 4 vCPUs (AMD EPYC), summing to 23 s.", "Together these used 44 vCPU-minutes."]}}